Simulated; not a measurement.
{"formula": "C13H14N2O3S", "space_group": "P-1", "property": "spin–orbit splittings at the band edges", "method": {"name": "r²SCAN with spin–orbit coupling", "program": "dft", "known_error": "In our tests on 11 semiconductors with no atom heavier than tellurium, r²SCAN's split-off energies were typically 5% under the measured ones (in Carrier and Wei, arXiv:cond-mat/0403409), while its gaps are usually too narrow, and its spin splittings have had only one test against measurement (Sakano et al., arXiv:1205.3005)."}, "notes": ["The bands, and so the gap, were made self-consistent with spin–orbit coupling, with no atom moved.", "The crystal has an inversion, which with time reversal keeps every level twofold, so no band's spins are split.", "Coordinates of k are in the reciprocal axes of the conventional cell.", "The remaining notes are on the crystal's structure and ground state.", "In a crystal of molecules, the gap in r²SCAN+rVV10 was typically 35 to 45% narrower than by G₀W₀ in our tests."], "structure": {"cell": {"a": 7.288, "b": 7.483, "c": 11.061, "alpha": 87.57, "beta": 86.33, "gamma": 88.66}, "sites": [["C", "2i", 0.0136, 0.1527, 0.1292], ["C", "2i", 0.0276, 0.9819, 0.1808], ["C", "2i", 0.0934, 0.7021, 0.4405], ["C", "2i", 0.0788, 0.2864, 0.6005], ["C", "2i", 0.1066, 0.3073, 0.7338], ["C", "2i", 0.1258, 0.1262, 0.7995], ["C", "2i", 0.1502, 0.7311, 0.5653], ["C", "2i", 0.1573, 0.7812, 0.9043], ["C", "2i", 0.2195, 0.5951, 0.2473], ["C", "2i", 0.2471, 0.2482, 0.5275], ["C", "2i", 0.294, 0.0615, 0.8379], ["C", "2i", 0.3106, 0.89, 0.8906], ["C", "2i", 0.392, 0.1335, 0.3507], ["H", "2i", 0.0318, 0.5471, 0.1277], ["H", "2i", 0.0447, 0.6915, 0.6342], ["H", "2i", 0.1336, 0.236, 0.1137], ["H", "2i", 0.161, 0.9309, 0.2055], ["H", "2i", 0.1741, 0.8732, 0.5764], ["H", "2i", 0.2307, 0.3834, 0.7434], ["H", "2i", 0.2737, 0.5866, 0.9975], ["H", "2i", 0.2775, 0.6564, 0.5805], ["H", "2i", 0.3695, 0.6603, 0.3877], ["H", "2i", 0.3491, 0.0967, 0.2633], ["H", "2i", 0.4131, 0.1465, 0.8262], ["H", "2i", 0.4418, 0.8389, 0.9199], ["H", "2i", 0.4638, 0.0217, 0.3947], ["H", "2i", 0.4795, 0.2493, 0.3385], ["O", "2i", 0.1657, 0.6092, 0.9485], ["O", "2i", 0.2243, 0.1769, 0.4205], ["O", "2i", 0.4006, 0.2741, 0.5622], ["N", "2i", 0.0489, 0.5901, 0.212], ["N", "2i", 0.2389, 0.6561, 0.3604], ["S", "2i", 0.4071, 0.5276, 0.1622]], "relaxed_in": "r²SCAN+rVV10", "starting_structure": "a measured one from the Crystallography Open Database"}, "values": {"r²SCAN_gap_without_the_coupling_eV": 2.6, "r²SCAN_gap_with_the_coupling_eV": 2.6, "valence_top_at": "near k = (0.33, 0.21, −0.42)", "conduction_bottom_at": "zone-boundary point k = (0.5, 0.5, 0.5)", "valence_spin_splitting_meV": 0, "valence_spin_splitting_coefficient_α_eV_Å": 0, "conduction_spin_splitting_meV": 0, "conduction_spin_splitting_coefficient_α_eV_Å": 0}, "ground_state": {"method": "r²SCAN+rVV10", "program": "dft", "energy_above_hull_meV_per_atom": 189, "magnetic_order": "none"}, "notes_on_the_results": {"notes": ["Without the coupling, neither edge is a threefold level that lies clear of the other bands, so no split-off energy is given.", "The remaining notes are on the crystal's structure and ground state.", "Its volume ends 6% smaller than in the measured structure from which it began. The calculation leaves out thermal and zero-point expansion."]}, "run_times": {"this_property": ["r²SCAN single point, 2 runs (66 atoms): 5 s (18 k-points) and 31 s (72 k-points) on 16 vCPUs.", "r²SCAN single point with band energies, 3 runs (66 atoms, 18 k-points): from 22 s (bands at 15 k-points) to 41 s (bands at 96 k-points) on 16 vCPUs (Intel Xeon), summing to 88 s.", "r²SCAN+SOC single point with band energies (66 atoms, 18 k-points, with a search for the band edges over many further k-points): 57 s on 16 vCPUs (Intel Xeon).", "Together these used 48 vCPU-minutes."]}}